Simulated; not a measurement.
{"formula": "ScCoRuAl", "space_group": "F-43m", "property": "magnetic ground state among collinear orders", "method": {"name": "r²SCAN", "program": "dft", "known_error": "On metals of V to Ni other than oxides and halides in our tests, it told rightly whether a magnet has a net moment or is an antiferromagnet in 82 of 96, made strong magnets' net moments 14% too large on average, and gave moments to 13 of 22 that have no magnetic order. Its competing phases and elements may have used any of our builds. Put on one zero, their energies agreed within 0.13 meV per atom in nine of ten, but about one magnetic run in fifty ended in another state."}, "notes": ["The moments are spins alone, and a site's is that within a sphere whose radius is about 0.4 of its atom's shortest bond.", "r²SCAN puts the magnetic metals Cr, Fe and Co too low in energy beside many of their compounds, so one that has been made can seem unstable, most of all where that element is among its competing phases.", "Plain r²SCAN's moments in the antiferromagnetic metals that we tested were about right where the measured ones are large, but 1 to 2 μB too high where those are about 2 μB or less. Plain r²SCAN also gives moments, small or large, to many metals that have no magnetic order."], "caution": "Some of these results are doubtful; see the notes after them.", "values": {"magnetic_order": "antiferromagnetic", "kind_of_order_is_decided_in_this_method": true, "net_moment_μB_per_formula_unit": 0.0, "site_moments_μB": {"Sc": [0.05, -0.05], "Co": [0.94, -0.94]}, "list_of_orders": [{"order": "the ground state's order (spins opposed in half of the Co–Co pairs at 4.29 Å)", "energy_meV_per_magnetic_atom": -16.6}, {"order": "no moments", "energy_meV_per_magnetic_atom": 0}]}, "structure": {"cell": {"a": 6.097}, "sites": [["Sc", "4a", 0, 0, 0], ["Co", "4c", 0.25, 0.25, 0.25], ["Ru", "4d", 0.75, 0.75, 0.75], ["Al", "4b", 0.5, 0.5, 0.5]], "relaxed_in": "r²SCAN", "starting_structure": "a calculated one from the Open Quantum Materials Database"}, "ground_state": {"method": "r²SCAN", "program": "dft", "energy_above_hull_meV_per_atom": 54}, "notes_on_the_results": {"notes": ["By their coarse meshes of k-points, the list's energies can be several meV off.", "Spins are opposed in half of the Co–Co pairs at 4.31 Å and in all at 6.10 Å. The spins form alternating (111) layers, 3.5 Å apart.", "This is the lowest state found from nine collinear starts. The list's distances and energies, per Co, are from rougher runs with fewer k-points, on the structure relaxed from parallel spins. With the two compared states relaxed and with the full k-points, this state lies 19.4 meV per Co below the state without moments."]}}